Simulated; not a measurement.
{"material": "A free film of polar orthorhombic (Pca2₁) ZrO2 with (010) faces, 8 layers of cations thick, at its crystal's own lattice, bare", "series": ["A free film of polar orthorhombic (Pca2₁) ZrO2 with (010) faces, at its crystal's own lattice, bare. What changes is the thickness.", "A free film of a compound in the phase polar orthorhombic (Pca2₁) with (010) faces, 8 layers of cations thick, at its crystal's own lattice, bare. What changes is the compound.", "A free film of ZrO2 with faces that come from the fluorite cube's {100}, 8 layers of cations thick, at its crystal's own lattice, bare. What changes is the phase and its face.", "A free film of polar orthorhombic (Pca2₁) ZrO2 with (010) faces, 8 layers of cations thick, bare. What changes is the strain.", "A free film of polar orthorhombic (Pca2₁) ZrO2 with (010) faces, 8 layers of cations thick, at its crystal's own lattice, with both faces ended alike. What changes is the ending."], "method": "Plane-wave PAW DFT in VASP 6.6.1, with static nuclei and a 600 eV cutoff, on a neutral periodic film of Zr16O32 with 14 Å of vacuum and a dipole correction. It was cut from the crystal's r²SCAN+rVV10 structure (indexed on a cell of 5.273, 5.062 and 5.085 Å at 90.0°, 90.0° and 90.0°), with a face of 5.085 × 5.273 Å at 90.0°. Energies are on a 2×2 k-mesh that is shifted off Γ. Levels are on a 2×2 one with Γ, which can miss a band's edge, and so are HSE06's energies, as differences from r²SCAN+rVV10's. One-shot HSE06 is HSE06's energy and levels on r²SCAN+rVV10's orbitals, without self-consistency. There is no vibrational energy, substrate or electrode. The learned potential PET-MAD, with an electrostatic term of ours, relaxed 154 arrangements of a face on 1 cut between the layers of cations, with the inside held, and then 28 whole films. It also relaxed 28 starts made from the forms that like films take at another thickness or strain, in a smaller cell or in a like compound. With steps from PET-MAD, r²SCAN+rVV10 relaxed 3 structures, and this is the lowest that keeps the phase. The others ended +0.13 and -0.40 eV from it. No larger cell was searched, and no other phase unless this film or a like one fell into it. Every atom was free, with no symmetry. The other functionals' values are single points on that structure and on its crystal's. By our own marks, a film keeps its phase if at most a twentieth of its middle layers' bonds break, as few are new, and as vectors they lie within 0.35 Å of the crystal's on average. A bond that moves by over 1.2 Å counts as broken.", "known_errors": ["r²SCAN+rVV10's bare surface energies, as means over Wulff shapes, against 17 measured on oxides, nearly all by calorimetry on powders: 28% off on average (our mark is 25%), and 7 are too large in size; the changes between them are 79% off (mark 50%), and 37 of 49 go the right way. This missed our marks. The measurements disagree too: monoclinic ZrO2 has 3.45 J/m² by its heat of solution (Radha et al., 2009), and 1.93 by that of adsorbing water (Drazin and Castro, 2015).", "r²SCAN+rVV10's shifts of the outer atoms, against 18 from diffraction on TiO2, Al2O3, MgO and ZnO: 64% off on average (our mark is 40%), and 12 are too large in size; 16 of 18 have the right sign. This missed our marks.", "The crystals' ionisation energies in HSE06, one-shot or self-consistent, against 9 from photoemission on oxides and GaN: 7% off on average (our mark is 10%), and 3 are too large in size; the changes between them are 71% off (mark 50%), and 24 of 27 go the right way. This missed our marks.", "A search with twice the effort, from another seed, found a lower form, by over 0.02 J/m², in 0 of 40 bare films that keep their phase. The largest gain was 0.00 J/m², or 0% of their mean surface energy.", "The records give the forms so found, but a film with no such start may have missed as much.", "In PBEsol, Quantum ESPRESSO's energies for each area differ from VASP's by 1.1% on average, in 82 of our bare films.", "On average over the 319 of our bare ZrO2 films that had both, one-shot HSE06 differs from self-consistent HSE06 by 0.2% in the energy for each area, +0.05 eV (+0.6%) in the ionisation energy and +0.12 eV (+2.4%) in the gap."], "doubts": ["Some of these results are doubtful; see the notes after them."], "thickness_at_the_crystal's_density_nm": 2.02, "r²SCAN+rVV10_phase": "Of the 68 bonds that its middle has as cut, it has broken 0, and it has made 0 new. As vectors they lie 0.04 Å from the crystal's. The coordination there is 6.8. So it keeps its phase. It is only metastable, as another film that was found lies 0.40 eV a cell (25 meV per cation) lower in r²SCAN+rVV10, at the same lattice. Of the 72 bonds that that one's middle has as cut, it has broken 18, and it has made 8 new. As vectors they lie 1.00 Å from the crystal's. The coordination there is 6.8. So it has left its phase, as it was cut. Of the compound's crystals that we calculated, each turned and strained to fit, the nearest to its middle is monoclinic (P2₁/c), with the atoms a root-mean-square 0.04 Å off, and the next is non-polar orthorhombic (Pbcn), at 0.40 Å.", "energies": {"about": "The film's energy over that of its crystal, for the area of its two faces, so it's their mean.", "surface_energy_J_per_m2": {"r²SCAN+rVV10": 2.093, "r²SCAN": 1.862, "PBEsol": 1.709, "LDA": 1.928, "one-shot HSE06": 1.749, "HSE06": 1.747, "spread_as_percent_of_the_main_value": 18}, "the_compound's_usual_phase": "monoclinic (P2₁/c)", "the_film's_energy_over_that_phase's_crystal_meV_per_cation": {"r²SCAN+rVV10": 472.6, "r²SCAN": 439.5, "PBEsol": 409.9, "LDA": 443.5, "one-shot HSE06": 428.3, "HSE06": 428.1}, "its_own_crystal's_part_of_that_meV_per_cation": {"r²SCAN+rVV10": 34.8, "r²SCAN": 50.0, "PBEsol": 52.3, "LDA": 40.1, "one-shot HSE06": 62.4, "HSE06": 62.7}}, "r²SCAN+rVV10_stress": {"about": "The film's stress beyond its crystal's, as the mean of its two faces. It's positive where a face would shrink, and x is along the cell's first axis.", "surface_stress_N_per_m": {"xx": -2.14, "yy": 1.1, "xy": 0.01}}, "r²SCAN+rVV10_polarisation": {"cations'_mean_shift_against_the_anions_along_x_y_and_the_normal_A": {"in_the_crystal": [-0.289, 0.0, 0.0], "in_the_film's_middle": [-0.298, 0.0, 0.0]}, "about_that_shift": "The film's is the crystal's, plus the mean change in each middle cation's offset from the centre of the 8 anions that are its nearest in the unstrained crystal.", "that_shift_in_the_middle_along_the_crystal's_as_percent_of_it": 103}, "levels_eV": {"the_top's_vacuum_over_the_bottom's": {"r²SCAN+rVV10": 0.0, "r²SCAN": 0.0, "PBEsol": 0.0, "LDA": 0.0, "HSE06": 0.0}, "about_the_edges": "Against the vacuum beside each face. The film's own edges are its last filled and first empty levels, wherever in the film they lie. The crystal's edges are those of the bulk, placed by the mean potential at the middle layers' cations, so they leave out surface states and confinement.", "the_film's_own_edges": {"r²SCAN+rVV10": {"top": {"ionisation_energy": 7.38, "electron_affinity": 3.26}, "bottom": {"ionisation_energy": 7.38, "electron_affinity": 3.26}, "gap": 4.12}, "one-shot HSE06": {"top": {"ionisation_energy": 8.13, "electron_affinity": 2.85}, "bottom": {"ionisation_energy": 8.12, "electron_affinity": 2.85}, "gap": 5.27}, "HSE06": {"top": {"ionisation_energy": 8.1, "electron_affinity": 2.92}, "bottom": {"ionisation_energy": 8.1, "electron_affinity": 2.92}, "gap": 5.17}}, "the_crystal's_edges": {"r²SCAN+rVV10": {"top": {"ionisation_energy": 7.6, "electron_affinity": 3.22}, "bottom": {"ionisation_energy": 7.6, "electron_affinity": 3.22}, "gap": 4.38}, "one-shot HSE06": {"top": {"ionisation_energy": 8.35, "electron_affinity": 2.74}, "bottom": {"ionisation_energy": 8.35, "electron_affinity": 2.74}, "gap": 5.61}, "HSE06": {"top": {"ionisation_energy": 8.36, "electron_affinity": 2.85}, "bottom": {"ionisation_energy": 8.35, "electron_affinity": 2.84}, "gap": 5.51}}}, "r²SCAN+rVV10_structure": {"about": "Coordinations are Hoppe's effective ones, with their weighted bond lengths. An anion's charge is Bader's, with its hydrogens'. A face's anions are those down to 1.2 Å under its outer layer of cations.", "space_group_within_0.05_A": "Pca2_1", "its_cut_leaves_two_like_faces": true, "the_crystal": {"coordination": 6.8, "bond_A": 2.148, "bader_charge_e": 2.68, "anions": ["4 O on 3 cations at 2.12 Å, -1.33 e", "4 O on 4 cations at 2.19 Å, -1.35 e"]}, "layers_of_cations_from_the_top": {"coordination": [5.4, 6.8, 6.8, 6.8, 6.8, 6.8, 6.8, 5.4], "bond_A": [2.088, 2.146, 2.153, 2.148, 2.148, 2.153, 2.146, 2.088], "bader_charge_e": [2.58, 2.67, 2.68, 2.68, 2.68, 2.68, 2.67, 2.58]}, "spacings_between_them_A": [2.276, 2.712, 2.347, 2.706, 2.347, 2.712, 2.276], "their_changes_from_the_crystal's_percent": [-3.5, 0.3, -0.5, 0.1, -0.5, 0.3, -3.5], "each_face's_anions_and_any_foreign_ones_inside": {"top": ["2 O on 2 cations at 1.99 Å, -1.23 e", "2 O on 4 cations at 2.23 Å, -1.38 e"], "bottom": ["2 O on 2 cations at 1.99 Å, -1.23 e", "2 O on 4 cations at 2.23 Å, -1.38 e"]}, "cell_A": [[5.085, 0.0, 0.0], [0.0, 5.273, 0.0], [0.0, 0.0, 33.4]], "fractional_positions": {"O": "0.8972 0.6578 0.7898; 0.3971 0.8463 0.7897; 0.9811 0.2312 0.7351; 0.4811 0.2727 0.7351; 0.9928 0.7537 0.7172; 0.4928 0.7500 0.7172; 0.6093 0.1301 0.6630; 0.1092 0.3734 0.6629; 0.1162 0.8759 0.6395; 0.6162 0.6274 0.6394; 0.4937 0.2664 0.5818; 0.9938 0.2366 0.5818; 0.9939 0.7361 0.5695; 0.4939 0.7669 0.5695; 0.1085 0.3708 0.5110; 0.6086 0.1323 0.5110; 0.6085 0.6323 0.4890; 0.1085 0.8709 0.4890; 0.4937 0.2669 0.4305; 0.9937 0.2361 0.4305; 0.9936 0.7366 0.4182; 0.4936 0.7664 0.4182; 0.1159 0.3758 0.3605; 0.6159 0.1275 0.3605; 0.1089 0.8733 0.3370; 0.6090 0.6301 0.3370; 0.4925 0.2499 0.2828; 0.9925 0.2536 0.2828; 0.4808 0.7725 0.2649; 0.9807 0.7311 0.2649; 0.3966 0.3461 0.2102; 0.8967 0.1575 0.2102", "Zr": "0.2239 0.5670 0.7601; 0.7240 0.9368 0.7601; 0.7365 0.4589 0.6920; 0.2365 0.0448 0.6919; 0.7443 0.9674 0.6108; 0.2444 0.5358 0.6107; 0.7427 0.4691 0.5405; 0.2427 0.0338 0.5405; 0.2426 0.5338 0.4595; 0.7426 0.9691 0.4595; 0.2441 0.0358 0.3892; 0.7441 0.4674 0.3892; 0.2362 0.5448 0.3080; 0.7361 0.9588 0.3080; 0.7236 0.4367 0.2399; 0.2235 0.0668 0.2399"}}, "notes_on_the_results": {"doubts": ["Any faces with which it leaves its phase are passed over, so its faces needn't be those that it has at other thicknesses.", "No barrier towards the lower film was calculated, so this one may only rest on a shoulder on the way there."]}, "run_times": ["a crystal's r²SCAN+rVV10 relaxation in VASP, with steps from PET-MAD, 10 runs (12 to 24 atoms): 274 to 1,537 s each on 16 vCPUs (AMD EPYC, Intel Xeon).", "a search of the faces with the learned potential PET-MAD, 2 runs (48 atoms): 162 to 326 s each on 16 vCPUs (AMD EPYC).", "a film's r²SCAN+rVV10 relaxation in VASP, with steps from PET-MAD, 3 runs (48 atoms): 449 to 608 s each on 16 vCPUs (AMD EPYC).", "relaxations with the learned potential PET-MAD, 4 runs (48 atoms): 33 to 91 s each on 8 vCPUs (AMD EPYC, Intel Xeon).", "a film's single points in VASP, in r²SCAN+rVV10, r²SCAN, PBEsol and the LDA, with Bader's charges by critic2 (48 atoms): 703 s on 16 vCPUs (Intel Xeon).", "a film's one-shot HSE06 single point in VASP, after one in r²SCAN+rVV10 (48 atoms): 535 s on 16 vCPUs (AMD EPYC).", "a film's HSE06 single point in VASP, after one in r²SCAN+rVV10 (48 atoms): 3,537 s on 32 vCPUs (AMD EPYC).", "a crystal's single points in VASP, in r²SCAN+rVV10, r²SCAN, PBEsol and the LDA, with Bader's charges by critic2 (12 atoms): 230 s on 8 vCPUs (AMD EPYC).", "a crystal's one-shot HSE06 single point in VASP, after one in r²SCAN+rVV10, 3 runs (12 atoms): 86 to 197 s each on 8 vCPUs (AMD EPYC).", "a crystal's HSE06 single point in VASP, after one in r²SCAN+rVV10 (12 atoms): 710 s on 16 vCPUs (Intel Xeon).", "a crystal's single points in VASP, in r²SCAN+rVV10, r²SCAN, PBEsol and the LDA, with Bader's charges by critic2, 2 runs (12 atoms): 179 to 240 s each on 16 vCPUs (AMD EPYC).", "a crystal's HSE06 single point in VASP, after one in r²SCAN+rVV10, 2 runs (12 atoms): 1,148 to 1,197 s each on 32 vCPUs (AMD EPYC).", "a crystal's r²SCAN+rVV10 relaxation in VASP, with steps from PET-MAD, 2 runs (12 atoms): 330 to 446 s each on 8 vCPUs (Intel Xeon)."]}